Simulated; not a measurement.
{"formula": "NiSO4·H2O", "space_group": "C2/c", "property": "the elastic constants, and the bulk, shear and Young's moduli", "method": {"name": "small strains, starting from the crystal as relaxed in RPBE", "program": "our DFT code", "run_in": "RPBE", "as_run": ["Our DFT code strained the relaxed crystal, in RPBE."], "by_quantity": ["bulk modulus: RPBE, Hill's mean"], "in_general": "The cell is strained slightly along each independent direction, its atoms are relaxed, and the elastic constants are read from the stresses, in the ground state's own method and magnetic order. The moduli are Hill's means for a dense polycrystal at 0 K. They say how a perfect crystal gives at first, and nothing of when it yields or breaks. Our DFT code, VASP or ABINIT gives the forces and stresses, and our own scripts fit the constants to them. Outside our DFT code they also relax the atoms, and they correct VASP's stress for its cutoff."}, "notes": ["Our DFT code strained the relaxed crystal, in RPBE."], "structure": {"cell": {"a": 6.885, "b": 7.95, "c": 7.654, "beta": 115.37}, "sites": [["Ni", "4c", 0.25, 0.25, 0], ["H", "8f", 0.0884, 0.0498, 0.7072], ["S", "4e", 0, 0.417, 0.25], ["O", "4e", 0, 0.8763, 0.25], ["O", "8f", 0.0208, 0.3094, 0.0993], ["O", "8f", 0.1987, 0.4732, 0.84]], "relaxed_in": "RPBE", "starting_structure": "a measured one from the Crystallography Open Database"}, "values": {"bulk_modulus_in_GPa": 51, "shear_modulus_in_GPa": 30, "Young's_modulus_in_GPa": 75}, "notes_on_the_results": {"notes": ["Elastic constants in GPa (atoms relaxed under strains of about 1%, x along a and y in the plane of a and b): C₁₁ = 116, C₁₂ = 51.7, C₁₃ = 25.8, C₂₂ = 81.8, C₂₃ = 27.0, C₃₃ = 78.4, C₄₄ = 28.5, C₅₅ = 35.5, C₆₆ = 32.1, C₁₅ = −18.2, C₂₅ = −7.2, C₃₅ = −9.2, C₄₆ = 0.5.", "A polycrystal, by Hill's mean: bulk modulus 50.9 GPa, shear modulus 29.7 GPa, Young's modulus 74.5 GPa, Poisson's ratio 0.26."]}, "run_times": {"this_calculation": ["Our DFT code, RPBE relaxation in a fixed cell for the elastic constants, 9 runs (36 atoms, 48 k-points, spin-polarised): from 17 s (4 steps) to 78 s (8 steps) on 16 vCPUs, summing to 5.4 min."]}}